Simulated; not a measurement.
{"formula": "Au2Zn7", "space_group": "P-3m1", "property": "optical response and colour of a metal", "method": {"name": "r²SCAN", "program": "dft", "known_error": "In our tests on 21 metals, its reflectance near 633 nm missed the measured one by 4 percentage points in the median, but by 19 to 28 in copper, TiN and AuAl₂, and in an earlier test by 38 in VN."}, "notes": ["The spectrum is that of independent particles, without local fields or spin–orbit coupling. The free electrons' damping isn't calculated, but taken as 0.1 eV. The transitions between bands are smeared by 0.1 eV, and their lifetimes, which would smooth peaks and dips, are left out.", "A reflectance is a flat surface's at normal incidence, and the colour is that of its mirror reflection in daylight. They and ε are means over polarisations. The film is free-standing and has that mean ε, and the sunlight is AM1.5G. The sphere is far smaller than the wavelength, and a value for a range is a mean over photon energy. The dip is the lowest clear local minimum from 390 to 750 nm, and its place is only rough.", "r²SCAN puts the filled d bands of Au too high, so any transitions from them begin too low, in a true metal by some tenths of an eV.", "The lowest plasmon is taken as the first energy at which ε₁ rises through zero with an ε₂ under 2, or under 5 if that zero is sharp. The strongest peak of energy loss can lie far higher. Over 8 eV ε₁ often grazes zero, so the plasmon can be many eV wide, and another zero could have counted. Its energy hasn't been tested against measurement."], "values": {"unscreened_plasma_energy_of_free_electrons_eV": 8.24, "least_unscreened_plasma_energy_over_polarisations_eV": 7.8, "polarisation_of_plasmon_and_onset": "none, as they are those of the mean ε", "lowest_plasmon_eV": 13.0, "interband_onset_eV": null, "reflectance_percent": {"450 nm": 73, "550 nm": 74, "633 nm": 74, "650 nm": 74}, "permittivity_at_633_nm": {"ε1": -21, "ε2": 28}, "dip_in_reflectance": {"wavelength_nm": 460, "reflectance_percent": 73}, "interband_ε2": {"0.5 eV": 38, "0.75 eV": 23, "1 eV": 35, "1.25 eV": 44, "1.5 eV": 39, "2 eV": 27, "3 eV": 14, "5 eV": 2.2}, "plasmonic_quality_−ε1/ε2_at_633_nm": 0.74, "colour_CIELAB": {"L*": 89, "a*": 0, "b*": 1, "C*": 1}, "sunlight_absorbed_by_an_opaque_piece_percent": 22, "daylight_through_a_10_nm_film_percent": 14, "width_of_hyperbolic_range_eV": 0.0, "absorption_of_a_small_sphere_in_water_um2_per_um3": {"400 to 700 nm": 8.7, "700 to 1350 nm": 2.6}, "mean_interband_ε2_from_800_to_2500_nm": 34}, "structure": {"cell": {"a": 4.375, "c": 8.027}, "sites": [["Au", "2d", "1/3", "2/3", 0.2247], ["Zn", "1a", 0, 0, 0], ["Zn", "2c", 0, 0, 0.3362], ["Zn", "2d", "1/3", "2/3", 0.5571], ["Zn", "2d", "1/3", "2/3", 0.8913]], "relaxed_in": "r²SCAN", "starting_structure": "a calculated one from the Alexandria database"}, "ground_state": {"method": "r²SCAN", "program": "dft", "energy_above_hull_meV_per_atom": 91, "magnetic_order": "none"}, "notes_on_the_results": {"notes": ["The free electrons' plasma energy is 8.24 eV (8.5 across c and 7.8 along c). With the transitions between bands, the lowest plasmon lies at 13.00 eV, where the mean ε₁ rises through zero and ε₂, with the free electrons' part, is 1.2.", "Up to 8 eV, the mean ε₂ of the transitions between bands has local peaks of 44 at 1.2 eV and 2.9 at 7.0 eV. It is already over 1 at 0.3 eV, the lowest energy that is looked at, so no onset is given. A clear window, in which it stays under 1 just above the plasmon, is looked for only where the plasmon lies under 5 eV.", "At 633 nm, depending on the polarisation, it reflects 76% across c and 71% along c, a contrast of 4 points by the unrounded values.", "The absorption of a small sphere of it in water has no strong, clear peak between 0.5 and 5 eV, but rises to 199 μm² per μm³ by 5 eV. The sphere's plasmon needs ε₁ near −3.5 and a small ε₂."]}, "run_times": {"this_property": ["r²SCAN single point with independent-particle optics (9 atoms, 576 k-points, 105 bands, k·p interpolation between the k-points): 85 s on 4 vCPUs (Intel Xeon)."]}}